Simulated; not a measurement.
{"formula": "CsAgZrSe2S", "space_group": "P2_1/m", "property": "refractive index and optical absorption", "method": {"name": "r²SCAN+rVV10 by independent particles, moved to HSE06's gap, without excitons, local fields, phonons or spin–orbit coupling", "program": "dft", "known_error": "In our tests on 54 crystals with direct gaps over 1.2 eV, it missed the refractive index measured below the gap by 3% on average, while Abbe numbers were about a quarter too high, and absorption near the edge was often only half the measured."}, "notes": ["The onsets share the error of HSE06's gap. In our tests on nine compounds of Cu with an early transition metal, HSE06 was usually too wide, by 0.3 eV on average, and in two such oxides of Ag it was within 0.25.", "Coordinates of k are in the reciprocal axes of the conventional cell.", "The remaining notes are on the crystal's structure and ground state.", "r²SCAN+rVV10 puts Cu's and Ag's filled d levels too high, so such a compound's gap is typically 0.6 to 1.1 eV too narrow, and can close."], "caution": "Some of these results are doubtful; see the notes after them.", "values": {"refractive_index_at_long_wavelengths": 2.58, "electronic_permittivity": 6.64, "refractive_index_at_589_nm": 2.99, "refractive_index_at_589_nm_by_polarisation": {"at 24° from a": 2.66, "at 47° from c": 3.0, "along b": 3.28}, "birefringence_at_long_wavelengths": 0.274, "birefringence_at_589_nm": 0.627, "abbe_number": null, "onset_of_direct_absorption_at_1_per_μm_eV": 1.93, "onset_above_band_gap_eV": 0.3, "onset_of_direct_absorption_at_10_per_μm_eV": 2.47, "direct_absorption_at_589_nm_per_μm": 3.5, "efficiency_of_an_ideal_solar_cell_0.5_μm_thick_by_direct_absorption_percent": 20.2}, "structure": {"cell": {"a": 9.043, "b": 3.987, "c": 9.961, "beta": 112.82}, "sites": [["Cs", "2e", 0.2455, 0.25, 0.2825], ["Ag", "2e", 0.0729, 0.25, 0.6059], ["Zr", "2e", 0.6908, 0.25, 0.1592], ["Se", "2e", 0.1229, 0.25, 0.8807], ["Se", "2e", 0.5239, 0.25, 0.8589], ["S", "2e", 0.7622, 0.25, 0.428]], "relaxed_in": "r²SCAN+rVV10", "starting_structure": "a calculated one from the Open Quantum Materials Database"}, "ground_state": {"method": "r²SCAN+rVV10", "program": "dft", "energy_above_hull_meV_per_atom": 18, "magnetic_order": "none"}, "notes_on_the_results": {"notes": ["Every transition is moved up by 0.50 eV, which makes the least direct gap 1.74 eV, as in HSE06. The band gap in HSE06 is 1.63 eV, and without phonons nothing is absorbed between the two.", "The transition across r²SCAN+rVV10's least direct gap, at a point near k = (0, 0, 0.11), is forbidden or nearly so: its Kane energy 2|p|²/m is under 0.01 eV. The first transition at that point whose mean Kane energy is 1 eV or more lies 0.73 eV higher.", "Some polarisation reaches 1 per μm at 1.89 eV, and at 2.31 eV all of them do, a spread of 0.43 eV. The first polarisation lies along b and the last at 18° from a, 90° apart.", "Up to 9 eV, the mean ε₂, smoothed by 0.1 eV, has peaks of 8.1 at 3.6 eV and 7.5 at 5.3 eV.", "Light of 589 nm lies above the direct gap, so the index there is the real part of a complex one, which we haven't tested and which can change fast with the wavelength. The mean index rises by 0.0848 from 656 to 486 nm, for an Abbe number of 23.5, which doesn't count, since the crystal absorbs at or near those wavelengths.", "Sunlight (AM1.5G) offers 24.5 mA/cm² above the band gap of 1.63 eV, of which a film 500 nm thick on a mirror, with no reflection at its front, absorbs 16.6 by direct transitions. With only the radiative loss of a perfect absorber with that gap, a film's efficiency would be 20.2%."]}, "run_times": {"this_property": ["HSE06 single point with band energies (12 atoms, 48 k-points, bands at 3 k-points): 27 s on 16 vCPUs (Intel Xeon).", "r²SCAN+rVV10 single point with independent-particle optics (12 atoms, 63 k-points, 148 bands, k·p interpolation between the k-points): 2.0 min on 4 vCPUs (Intel Xeon).", "r²SCAN+rVV10 single point with independent-particle optics (12 atoms, 63 k-points, 1 k-point for the optics, 29 empty bands): 64 s on 4 vCPUs (Intel Xeon).", "Together these used 19 vCPU-minutes."]}}